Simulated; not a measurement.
{"formula": "CdGeN2", "space_group": "Pna2_1", "property": "point defect", "of": {"defect": "interstitial N"}, "method": {"name": "r²SCAN supercell at one k-point, searched from several starting structures in PBEsol, relaxed in VASP, given its energies by single points in our DFT code, corrected for its size, and set against HSE06's band edges", "program": "VASP 6.6.1 for the supercells' structures, with our DFT code for their energies, our DFT code for the band edges and the permittivity, and pydefect 0.10.1 for the correction", "known_error": "This sort of defect wasn't checked systematically, but donors' levels deeper than 0.1 eV were 0.4 eV from measured ones on average, and anion vacancies' 0.6 eV; formation energies were 0.5 eV off for Schottky and Frenkel pairs, nearly all in halides, and a like calculation of neutral oxygen vacancies was 0.8 eV off. All those tests but the oxygen vacancies' had VASP's energies for the supercells, and not our DFT code's. The cells weren't relaxed again in our DFT code, which would usually change the energies only slightly. A capture's relaxation and emission peak are more sensitive to that."}, "notes": ["Charges from +3 to −3 were calculated, in a supercell of 64 atoms whose images lie 10.4 Å apart. There, at one mean-value k-point, away from Γ, VASP relaxed 25 defect structures with PBEsol, and then, with r²SCAN, the best at each charge that the defect held. A relaxation stops, often at its first step in the second functional, once it is predicted to gain under 4 meV more in the first or 8 meV in the second, and that gain is counted. One that runs out of steps may have up to 50 meV left. The size correction (after Kumagai and Oba) uses a static permittivity of 10.8 to 11.9 by axis.", "The remaining notes are on the crystal's structure and ground state.", "The gap in r²SCAN is typically 20 to 30% too narrow, by our tests."], "caution": "Some of these results are doubtful; see the notes after them.", "structure": {"cell": {"a": 5.613, "b": 6.891, "c": 5.425}, "sites": [["Cd", "4a", 0.0789, 0.1236, 0], ["Ge", "4a", 0.0662, 0.6254, 0.0033], ["N", "4a", 0.0475, 0.5928, 0.3435], ["N", "4a", 0.1143, 0.1576, 0.4151]], "relaxed_in": "r²SCAN", "starting_structure": "a calculated one from the Materials Project"}, "values": {"host_band_gap_eV": 2.27, "stable_charges": [3, 2, 1, 0], "further_charges_may_be_stable": true, "transition_levels": [{"charges": "+3/+2", "above_valence_band_eV": 0.34, "below_conduction_band_eV": 1.92}, {"charges": "+2/+1", "above_valence_band_eV": 1.13, "below_conduction_band_eV": 1.14}, {"charges": "+1/0", "above_valence_band_eV": 1.8, "below_conduction_band_eV": 0.47}], "formation_energy_with_fermi_level_at_valence_band_top_eV": {"+3": 0.68, "+2": 1.03, "+1": 2.15, "0": 3.95, "-1": 6.73}, "formation_energy_with_fermi_level_in_mid_gap_eV": 3.29, "growth_for_these_energies": {"chemical_potentials_from_elements_at_0_K_eV": {"N": -0.06}, "in_equilibrium_with": ["elemental Cd", "solid Ge₃N₄ from the Materials Project"]}, "unpaired_electrons": {"+3": 0, "+2": 1, "+1": null, "0": 1}, "capture_of_a_carrier": {"charge_before": 2, "captures": "electron", "zero_phonon_line_eV": 1.14, "relaxation_energy_eV": 0.69, "mean_phonon_energy_meV": 145, "huang_rhys_factor": null, "classical_barrier_to_nonradiative_capture_eV": 0.07, "emission_peak_if_radiative_eV": null, "emission_width_at_300_K_eV": null}}, "ground_state": {"method": "r²SCAN", "program": "our DFT code", "energy_above_hull_meV_per_atom": 0, "magnetic_order": "none"}, "notes_on_the_results": {"notes": ["Aligned by the mean electrostatic potential, HSE06's valence-band top lies 0.56 eV below r²SCAN's, and its conduction-band bottom 0.22 eV above r²SCAN's, whose gap is 1.48 eV with the supercell's settings. Unless it is said below, a deep level stays put while those edges move, so its depth changes by that edge's shift.", "The formation energies and levels are from single points in our DFT code with r²SCAN, at the same k-point, on the structures that VASP relaxed: the perfect cell's and the defect's at charges of +3, +2, +1, 0, −1, −2 and −3. The elements' energies are our DFT code's too, as the chemical potentials are. The structures, the spins, the orbitals that decide which states count and the relaxation that follows a capture are VASP's. So are r²SCAN's own gap and band edges above.", "At a charge of 0, with one unpaired electron and 81% of the atoms' spin on two N, it has 1 N at 1.37 Å. At a charge of +1, with two unpaired electrons and 76% of the atoms' spin on two N, it has 1 N at 1.29 Å. At a charge of +2, with one unpaired electron and 58% of the atoms' spin on one N, it has 1 N at 1.20 Å. At a charge of +3, it has 2 N at 1.32 to 1.37 Å, and one N atom has moved 0.8 Å towards it.", "By these energies the crystal can't form from N₂ at 1000 K and 1 bar (−1.03 eV for N), so the growth that needs the least of that gas is taken, whether or not it is the best. From its element at 0 K, whatever else that would form, it costs 0.06 eV less.", "At a charge of +2 the defect can capture an electron from the conduction-band bottom, which frees 1.14 eV. The atoms then move, by 1.7 amu^½ Å in mass-weighted distance, and give 0.69 eV to phonons, so the emission peaks at 0.45 eV. Of that relaxation, 0.14 eV is the correction for the cell's size, mostly for the ions' polarisation beyond it. The motion and its forces are only those within the cell. By the forces that set off that motion, the phonons' mean energy is 145 meV, and so the Huang–Rhys factor is 4.7. That makes the band 0.74 eV wide at half its height in the cold, and 0.74 eV at 300 K. The two states' parabolas cross 0.07 eV up, which is the classical barrier to capture without light. Any error in HSE06's gap passes into these energies. Stiff modes rule the phonons' mean energy, and far softer ones the atoms' motion, so that Huang–Rhys factor can't be trusted. By these energies so much of what the capture frees goes to phonons that it would hardly give light, so its peak and width are only for information. In our tests in GaN, this method's emission peaks were 0.15 to 0.9 eV too low.", "The spin isn't settled, since with no unpaired electrons the charge of +1 lies only about 0.12 eV higher than with two. The search stops at a charge of +3, though the defect has more electrons to lose. So a level may be missing, and the formation energy too high where the Fermi level is low.", "With the Fermi level at the valence-band top, the formation energy is 10.95 eV at a charge of −2 and 14.04 eV at −3. By these runs those charges are never stable, and in a larger cell the defect may not keep them.", "The size correction reaches 1.7 eV, so the energy at a charge of +3 is less sure. The level (+3/+2) lies inside r²SCAN's own valence band, and would leave the gap if it moved with that edge to HSE06's. Each charge's spin was chosen at a k-point that splits degenerate levels, and in PBEsol unless another came close there, so a higher one may be the true one. Only its likeliest places were calculated, so a lower one may have been missed. Only the nearest neighbours are listed, so longer bonds may be left out."]}, "run_times": {"this_property": ["Our DFT code, r²SCAN single point, 9 runs: from 8 s (16 atoms, 48 k-points) to 85 s (65 atoms, 1 k-point, spin-polarised, charged cell) on 4 vCPUs (Intel Xeon), summing to 7.3 min.", "Our DFT code, HSE06 single point with band energies (16 atoms, 90 k-points, bands at 1 k-point): 1.9 min on 16 vCPUs (AMD EPYC).", "Our DFT code, r²SCAN single point with band energies (16 atoms, 108 k-points, bands at 4 k-points): 14 s on 4 vCPUs (AMD EPYC 9R45).", "Our DFT code, r²SCAN DFPT Γ-point phonons, permittivity and Born charges with their ground state (16 atoms, 120 k-points, further k-points of its own for the field's response): 9 s on one H100 GPU.", "pydefect, finite-size charge corrections, 32 runs: 2 to 4 s each on 4 vCPUs (AMD EPYC), summing to 81 s.", "Its runs, timed or not, include those on the perfect crystal, and any on an element, but not those behind its hull of competing phases."]}}